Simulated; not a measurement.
{"formula": "SrHfO3", "space_group": "Pnma", "property": "the gap, split-off energies, and Rashba and valley splittings of an insulator", "method": {"name": "a study of the band edges with spin–orbit coupling, starting from the crystal as relaxed in r²SCAN", "program": "dft", "settings": {"functional": "r2SCAN"}, "run_in": "r²SCAN with spin–orbit coupling", "as_run": ["The DFT code calculated the crystal again in r²SCAN with spin–orbit coupling, self-consistently and with no atom moved."], "in_general": "The DFT code finds the band edges self-consistently with spin–orbit coupling, on the ground state's structure. A Rashba or other linear coefficient is half the slope at which the spins' branches part, from where time reversal joins them. In r²SCAN, split-off energies lie typically 5% under the measurements in Carrier and Wei (arXiv:cond-mat/0403409). One giant Rashba splitting matches Sakano's photoemission (arXiv:1205.3005). The gaps are too narrow. The DFT code gives the levels and spins. Our own scripts take their differences and slopes, and take the crystal field out of a split-off energy by Hopfield's model."}, "notes": ["The DFT code calculated the crystal again in r²SCAN with spin–orbit coupling, self-consistently and with no atom moved.", "The crystal has an inversion, which with time reversal keeps every level twofold, so no band's spins are split."], "caution": "Some of these results are doubtful; see the notes after them.", "values": {"band_gap_with_spin–orbit_coupling_in_r²SCAN_in_eV": 4.67, "split-off_energy_of_the_valence_edge_in_r²SCAN_in_eV": null, "spin_splitting_at_the_valence_edge_in_r²SCAN_in_meV": 0, "linear_coefficient_of_the_valence_edge's_spin_splitting_in_r²SCAN_in_eV_Å": 0, "share_of_Rashba's_pattern_in_the_valence_edge's_spins_in_r²SCAN_in_%": 0, "share_of_the_valence_edge's_spins_on_one_axis_in_r²SCAN_in_%": null, "overall_share_of_the_valence_edge's_spins_on_one_axis_in_r²SCAN_in_%": null, "split-off_energy_of_the_conduction_edge_in_r²SCAN_in_eV": 0.251, "spin_splitting_at_the_conduction_edge_in_r²SCAN_in_meV": 0, "linear_coefficient_of_the_conduction_edge's_spin_splitting_in_r²SCAN_in_eV_Å": 0, "share_of_Rashba's_pattern_in_the_conduction_edge's_spins_in_r²SCAN_in_%": 0, "share_of_the_conduction_edge's_spins_on_one_axis_in_r²SCAN_in_%": null, "overall_share_of_the_conduction_edge's_spins_on_one_axis_in_r²SCAN_in_%": null, "valley_splitting_of_the_valence_edge_in_r²SCAN_in_meV": 0}, "structure": {"cell": {"a": 5.798, "b": 8.164, "c": 5.768}, "sites": [["Sr", "4c", 0.0264, 0.25, 0.4943], ["Hf", "4a", 0, 0, 0], ["O", "4c", 0.4849, 0.25, 0.5694], ["O", "8d", 0.2176, 0.5365, 0.7175]], "relaxed_in": "r²SCAN", "starting_structure": "a calculated one from the Materials Project"}, "notes_on_the_results": {"notes": ["Band gap with the coupling: 4.67 eV, direct, at Γ, against 4.78 eV without it.", "Without the coupling, the valence edge at Γ has three levels within 61 meV. With it, the second pair of levels there lies 47 meV lower than the first, and the third 114 meV lower. The closest fit to one threefold level has a split-off energy of 79 meV. That doesn't count as a value, since without the coupling another level lies only 25 meV beyond them, and may be among those pairs.", "Without the coupling, the conduction edge at Γ has three levels within 78 meV. With it, the second pair of levels there lies 32 meV higher than the first, and the third 273 meV higher. That fits one threefold level which the crystal field has split, with a split-off energy of 251 meV, though the levels' orbitals weren't examined."]}, "run_times": {"this_calculation": ["r²SCAN+SOC single point with band energies (20 atoms, 36 k-points, with a search for the band edges over many further k-points): 20 s on 16 vCPUs (Intel Xeon)."]}}